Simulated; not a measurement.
{"subject": "Diffusion of one Cu adatom on one layer of pseudomorphic Re on Ru(0001)", "series": ["Adatoms on one layer of pseudomorphic Re on Ru(0001), in which the adatom changes", "Cu adatoms on Ru(0001), with a pseudomorphic cap beneath them, in which the cap changes"], "substrate": "The cell has Re₁₆Ru₄₈ and one adatom, in 10.79 × 10.79 Å at 60°, and is 21.9 Å high. It was cut from the hcp crystal (a = 2.697 Å in r²SCAN+rVV10, and r²SCAN+rVV10's c/a of 1.577), with close-packed rows along x, and its lowest 32 atoms are held. The added element's arrangement is a chosen model, begun on the sites that continue the metal's own stacking, and wasn't compared with others, such as mixed, clustered or misfitted ones. The clean slab was relaxed in each semilocal method, also from one random shake, which found nothing lower by over 0.02 eV. No other reconstruction was tried, whatever the real face does.", "method": {"r²SCAN+rVV10": "Plane-wave PAW in the DFT code, with a cutoff of 450 eV (the middle of a smooth one), 3 × 3 k-points centred on Γ, Gaussian smearing of 0.15 eV extrapolated to zero, and a dipole correction. Sites and saddles were run without spin, unless a test of each found a lower magnetic state. Each site and saddle is converged to 0.03 eV/Å on DFT's own forces, and each saddle's DFT curvature along its path is negative or nearly zero, unless a doubt says otherwise. Forces had an SCF tolerance of 1e-6 eV an atom, which is looser than the default. Each energy had the default, and the program's search for lower electronic states.", "PBEsol": "Converged in the same way at its own lattice constant (-0.2%), with a cutoff of 420 eV. Its points began at r²SCAN+rVV10's, and it had no search of its own for other sites or paths.", "RPBE": "Converged in the same way at its own lattice constant (+1.4%), with a cutoff of 420 eV. Its points began at r²SCAN+rVV10's, and it had no search of its own for other sites or paths.", "search": "The learned potential PET-MAD-S v1.6.0, corrected to this case's 11 r²SCAN+rVV10 points, proposed the structures. From 6 unlike places it found 2 sites and traced 2 paths between sites, and 6 exchanges with one surface atom, of which DFT followed the lowest if it came within about 0.6 eV of the hops. Every energy here is DFT's, but which sites a saddle joins, and the stability of each point in other directions, rest on that corrected potential. An exchange that DFT didn't follow can still end far below the adatom's lowest site.", "left_out": "The energies have no zero-point or thermal part, and no spin–orbit coupling. The cell is neutral, and the surface has no defects but those named."}, "known_errors": ["No measurement on a strained, capped, alloyed or partly covered metal was compared. Against 87 measured barriers on flat faces, mostly of metals, r²SCAN+rVV10's median error is 26% (0.08 eV), more often too high than too low, which misses our mark of 20%. Between cases that share an adatom or a substrate and differ by over 0.1 eV, it has the right order in 169 of 186 pairs, with a mean error of 47% of the mean difference. The measurements have errors too, and those of different laboratories sometimes differ severalfold. On the 67 that all three have, the median errors are 25% in r²SCAN+rVV10, 26% in PBEsol and 19% in RPBE.", "Against 26 measured adsorption energies of metal atoms, nearly all on metals, r²SCAN+rVV10's median error is 26% (0.53 eV; always guessing the measured median gives 15%), and it binds too strongly in 21. That misses our mark of 10%.", "A harder search from other starts, begun on another potential, was made for 24 random cases of this sort. It changed none of 31 barriers by over 0.03 eV, and 2 more had a value in only one of the searches. Rearranged structures are only met by chance, and it met one over 0.1 eV below the usual search's lowest in 1 of those cases. In one its lowest site was 1.6 eV (20%) higher.", "In 15 random cases on flat metals, two more layers with a finer k-mesh and more vacuum changed barriers by a mean of 0.01 eV (2% of their mean size) and at most 0.03 eV, and adsorption energies by a mean of 0.04 eV (1% or less of their mean size) and at most 0.14 eV. In 1 case the larger cell gave no barrier. In one more the two cells' lowest sites were unlike structures, 2.8 eV apart.", "In 11 random cases on flat metals, a wider cell changed barriers by a mean of 0.01 eV (3% of their mean size) and at most 0.07 eV, and adsorption energies by a mean of 0.04 eV (1% of their mean size) and at most 0.11 eV. In one more the two cells' lowest sites were unlike structures, 1.1 eV apart."], "meanings": "An adsorption energy is from the clean slab and the free atom, and is negative where the atom binds. A barrier for hopping is the highest saddle on the lowest route that was found from the adatom's lowest site to a copy of it, less that site's energy. A structure counts as rearranged, and not as a site, if an atom of the slab has left its place, or if the adatom lies over 2 Å below where it would touch the slab from above (by covalent radii).", "energies_eV": {"barrier for hopping, in the easiest direction": {"r²SCAN+rVV10": 0.138, "PBEsol": 0.14, "RPBE": 0.118}, "adsorption energy": {"r²SCAN+rVV10": -3.882, "PBEsol": -3.847, "RPBE": -3.047}}, "agreement_between_methods": ["The barrier for hopping spans 0.022 eV among these 3 methods, or 17% of their mean size.", "The adsorption energy spans 0.835 eV among these 3 methods, or 23% of their mean size.", "They agree on the sign of each energy that more than one of them gives."], "rates_per_second": {"about": "At 25, 100, 250 and 400 °C, for crossing one copy of that saddle from the site that its barrier counts from, by transition-state theory with no tunnelling or recrossing. Every method takes r²SCAN+rVV10's prefactors, which treat the adatom alone, on a held slab, as a quantum harmonic oscillator. The prefactors haven't been checked against measurements, and an error of 0.1 eV in a barrier changes a rate 49-fold at 25 °C and 5.6-fold at 400 °C.", "hopping, in the easiest direction": {"prefactor": "2.0e12, 2.0e12, 2.0e12, 2.0e12 (from vibrations of 2.5, 2.5 and 6.0 THz at the site, and 3.2 and 6.1 THz across the saddle)", "note": "The barrier is under 3 kT from 250 °C in RPBE, and from 400 °C in r²SCAN+rVV10 and PBEsol. The motion is then no longer by separate hops, and the rate is only a scale.", "r²SCAN+rVV10": "9.4e9, 2.8e10, 9.4e10, 1.9e11", "PBEsol": "8.7e9, 2.6e10, 9.0e10, 1.8e11", "RPBE": "2.0e10, 5.1e10, 1.5e11, 2.6e11", "fastest_over_slowest": "2.4, 2, 1.6, 1.5"}}, "routes_in_r²SCAN+rVV10": {"barrier for hopping, in the easiest direction": "Routes of this height span the whole plane. On the corrected potential one of them has 2 moves, of 1.6 and 1.6 Å, and advances by (2.7, 0.0) Å."}, "sites_and_saddles_in_r²SCAN+rVV10": {"lowest site": {"place": "an hcp hollow (above an atom of the second layer)", "nearest_neighbours_A": "3 Re at 2.53", "height_over_the_clean_slab's_outermost_atom_A": 2.0, "most_displaced_atom_of_the_slab": "Re, by 0.03 Å", "adatom's_Bader_charge_e": 0.03, "adatom's_Hirshfeld_moment_muB": 0.0, "change_in_the_work_function_eV": -0.53, "atoms_around_the_adatom_A": "Cu 0.00 0.00 0.00; Re -1.37 -0.79 -1.98; Re 1.37 -0.79 -1.98; Re 0.00 1.58 -1.98; Re -2.70 1.56 -1.99; Re 0.00 -3.12 -1.99; Re 2.70 1.56 -1.99; Ru 0.00 0.00 -4.07"}, "saddle of the hop": {"energy_over_the_lowest_site_eV": 0.138, "place": "a bridge", "nearest_neighbours_A": "2 Re at 2.47", "height_over_the_clean_slab's_outermost_atom_A": 2.04, "most_displaced_atom_of_the_slab": "Re, by 0.04 Å", "adatom's_Bader_charge_e": 0.05, "adatom's_Hirshfeld_moment_muB": 0.0, "change_in_the_work_function_eV": -0.55, "adatom's_rough_share_of_the_motion_along_the_path": 0.99, "atoms_around_the_adatom_A": "Cu 0.00 0.00 0.00; Re 0.76 1.16 -2.04; Re -0.62 -1.24 -2.04; Re -1.94 1.12 -2.00; Re 2.08 -1.20 -2.02; Re -0.60 3.46 -2.04; Re -3.30 -1.21 -2.04; Re 3.45 1.12 -2.04; Re 0.75 -3.55 -2.04"}, "other site 1": {"energy_over_the_lowest_site_eV": 0.061, "place": "an fcc hollow (above no atom of the second layer)", "nearest_neighbours_A": "3 Re at 2.55", "height_over_the_clean_slab's_outermost_atom_A": 2.03, "most_displaced_atom_of_the_slab": "Re, by 0.03 Å", "adatom's_Bader_charge_e": 0.04, "adatom's_Hirshfeld_moment_muB": 0.0, "change_in_the_work_function_eV": -0.54, "atoms_around_the_adatom_A": "Cu 0.00 0.00 0.00; Re 0.00 -1.58 -2.00; Re 1.36 0.79 -2.00; Re -1.37 0.79 -2.00; Re 2.69 -1.56 -2.03; Re -2.70 -1.56 -2.03; Re 0.00 3.11 -2.03"}}, "clean_surface": {"work_function_eV": {"r²SCAN+rVV10": 5.5, "PBEsol": 5.44, "RPBE": 5.15}, "top_layer's_d_band_centre_from_the_Fermi_level_eV": {"r²SCAN+rVV10": {"Re": -0.79}}}, "free_atom": {"moment_muB": {"r²SCAN+rVV10": 1.0, "PBEsol": 1.0, "RPBE": 1.0}}, "run_times": ["r²SCAN+rVV10 relaxation of a bulk metal in the DFT code (2 atoms): 12 s on 8 vCPUs (AMD EPYC).", "r²SCAN+rVV10 relaxation of a clean slab (64 atoms): 336 s on 16 vCPUs (AMD EPYC).", "search for sites and paths on the learned potential PET-MAD-S v1.6.0 (65 atoms): 158 s on 8 vCPUs (Intel Xeon).", "r²SCAN+rVV10 single points that steer the search in the DFT code, 2 runs (65 atoms): 92 to 137 s each on 16 vCPUs (AMD EPYC, Intel Xeon).", "search for sites and paths on the learned potential PET-MAD-S v1.6.0, corrected to the DFT points so far, 2 runs (65 atoms): 161 to 488 s each on 8 vCPUs (AMD EPYC).", "r²SCAN+rVV10 points that settle a minimum, and its search for lower states, in the DFT code, 2 runs (65 atoms): 426 to 1,492 s each on 16 vCPUs (AMD EPYC, Intel Xeon).", "r²SCAN+rVV10 points that settle a saddle, and its search for lower states, in the DFT code (65 atoms): 1,093 s on 16 vCPUs (Intel Xeon).", "r²SCAN+rVV10 single point of a clean slab, with the search for lower states, in the DFT code (64 atoms): 319 s on 16 vCPUs (AMD EPYC).", "r²SCAN+rVV10 states of a free atom in the DFT code (1 atoms): 31 s on 8 vCPUs (AMD EPYC).", "r²SCAN+rVV10 single points for the adatom's vibrations in the DFT code, 2 runs (65 atoms): 193 to 252 s each on 16 vCPUs (AMD EPYC).", "PBEsol relaxation of a bulk metal in the DFT code (2 atoms): 8 s on 8 vCPUs (AMD EPYC).", "PBEsol relaxation of a clean slab, 2 runs (64 atoms): 15 to 173 s each on 16 vCPUs (AMD EPYC).", "PBEsol single point of a clean slab, with the search for lower states, in the DFT code (64 atoms): 188 s on 16 vCPUs (AMD EPYC).", "PBEsol states of a free atom in the DFT code (1 atoms): 11 s on 8 vCPUs (AMD EPYC).", "PBEsol points that settle a minimum, and its search for lower states, in the DFT code, 2 runs (65 atoms): 330 to 416 s each on 16 vCPUs (AMD EPYC 9755, Intel Xeon 6975P-C).", "PBEsol points that settle a saddle, and its search for lower states, in the DFT code (65 atoms): 258 s on 16 vCPUs (AMD EPYC).", "RPBE relaxation of a bulk metal in the DFT code (2 atoms): 8 s on 8 vCPUs (AMD EPYC).", "RPBE relaxation of a clean slab, 2 runs (64 atoms): 19 to 204 s each on 16 vCPUs (AMD EPYC).", "RPBE single point of a clean slab, with the search for lower states, in the DFT code (64 atoms): 184 s on 16 vCPUs (AMD EPYC).", "RPBE states of a free atom in the DFT code (1 atoms): 11 s on 8 vCPUs (AMD EPYC).", "RPBE points that settle a minimum, and its search for lower states, in the DFT code, 2 runs (65 atoms): 468 to 491 s each on 16 vCPUs (AMD EPYC 9755).", "RPBE points that settle a saddle, and its search for lower states, in the DFT code (65 atoms): 309 s on 16 vCPUs (Intel Xeon)."]}